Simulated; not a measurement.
{"formula": "Ni5S8", "space_group": "F-43m", "property": "band gap", "method": {"name": "HSE06, without phonons or spin–orbit coupling", "program": "dft", "known_error": "In our tests HSE06 closed several narrow gaps, of up to 0.3 eV, and an optical one of 0.75 eV. A zero can also be false where the real crystal has a lower symmetry."}, "notes": ["The calculation keeps the crystal's symmetry, so it could miss a gap that needs orbitals or charges to order, or atoms to pair."], "structure": {"cell": {"a": 9.382}, "sites": [["Ni", "4a", 0, 0, 0], ["Ni", "16e", 0.3771, 0.3771, 0.3771], ["S", "16e", 0.1338, 0.1338, 0.1338], ["S", "16e", 0.6151, 0.6151, 0.6151]], "relaxed_in": "r²SCAN", "starting_structure": "a calculated one from the Alexandria database"}, "values": {"band_gap_eV": 0.0}, "ground_state": {"method": "r²SCAN", "program": "dft", "energy_above_hull_meV_per_atom": 59, "band_gap_eV": 0.0, "magnetic_order": "none"}, "run_times": {"this_property": ["HSE06 single point, 2 runs (13 atoms, 4×4×4 k-mesh): 17 to 18 s each on 16 vCPUs (AMD EPYC)."]}}